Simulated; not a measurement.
{"title": "On amorphous AlOF, Zn(CH₃)₂ hands one CH₃ to one Al atom, and leaves with one of the surface's halogen atoms", "sort": "barrier of a ligand exchange", "process": "A model of a step in thermal atomic layer etching. Materials and reagents are varied systematically, so this pair needn't be a known or workable etch.", "equation": "F* + Zn(CH₃)₂ → CH₃* + ZnF(CH₃)", "notation": "A star marks what is bound to the surface. Each gas is the one written molecule, though some would condense or form dimers, as those of Al and Ga do strongly.", "surface": "amorphous AlOF. The reacting atom is one of the top Al atoms, chosen for its bonds to F. It starts with 4 F and 2 O as neighbours, of which 1 F is terminal. Only paths that hand the ligand to that atom were searched. A deeper search found a form 0.21 eV lower in r²SCAN+rVV10, from which no path was sought.", "series": [{"series": "On fluorides and fluorinated surfaces, Zn(CH₃)₂ hands one CH₃ to a metal atom, and leaves with one of the surface's halogen atoms", "what_changes": "the surface", "here": "amorphous AlOF"}, {"series": "On amorphous AlOF, a reagent hands one CH₃ to one Al atom, and leaves with one of the surface's halogen atoms", "what_changes": "the reagent", "here": "Zn(CH₃)₂"}], "method": {"slab": "The slab is the lowest of 16 melts that were quenched within about 25 ps by the learned potential PET-MAD with D3(BJ). Both its sides were relaxed in r²SCAN+rVV10 before its lowest atoms were held. For this record DFT relaxed all but the 50 held atoms of the slab's 108 (Al₃₆O₃₆F₃₆), in a periodic cell of 11.80 by 11.80 Å at 90° (1.39 nm²) that is 27.5 Å high.", "dft": "Plane-wave PAW DFT, with a cutoff of 570 eV (around which the plane waves fade out), the Γ point alone, Gaussian smearing of 0.02 eV and a dipole correction. Each gas is one molecule in a box, at the same cutoff. Structures were converged on r²SCAN+rVV10's own forces, to 0.03 eV/Å unless a doubt says otherwise, by our optimiser, in which a learned potential only chooses the next point. Each energy is then a single point with a search for lower electronic states, magnetic ones included. The values in HSE06-D3(BJ), rev-vdW-DF2, RPBE and ωB97M-V are such single points on r²SCAN+rVV10's structures, and not those methods' own minima or saddles. RPBE has no dispersion term, so can put a state that dispersion binds, as it does a large adsorbed molecule, far too high.", "search": "Paths were searched with the potential PET-MAD (PET-MAD-S 1.6, learned from r²SCAN without spin), with D3(BJ) added. From 30 choices of reacting atoms it relaxed 234 poses with the bonds half made, tried to climb from 45 of them to saddles, and drove the bonds from 20 other starts, and found 26 paths, repeats included. The choices were of these sorts: Zn goes to a terminal F of the same Al atom; Zn goes to a bridging F of the same Al atom; Zn goes to a terminal F that isn't bonded to that Al atom; Zn goes to a bridging F that isn't bonded to that Al atom. 6 of the lowest paths were then tried in DFT. The record gives one that runs downhill from the gas if there is one, and otherwise the lowest, preferring those without side reactions. Each saddle has a negative curvature in DFT, and was followed down on both sides. A lower path, or another reaction altogether, may exist. Any barrier between the gas and the path's start wasn't searched for in DFT. Where a path's products lie above its saddle, it was ranked mostly by their energy in the potential. The potential also searched for deeper bound states, from about 30 starts in which the ligand had already passed. DFT relaxed the adsorbed complex from a given start, which one of this case's own DFT runs had met and passed over. DFT relaxed the deeper bound state itself from a given start, which was adapted from a like gas's structure on this face.", "zero_point_terms": "They are harmonic, from the vibrations of 16 atoms at and around the reacting bonds, with all the others held.", "warnings": "The optimiser's points go through the program's interface for dynamics, which can warn of a trajectory's energy whenever the search jumps to an unrelated structure. A real change of electronic state at a given structure shows against its single point, and is then listed as a doubt."}, "known_errors": ["This sort missed our check against the temperatures at which chlorosilanes begin to exchange Cl for F on fluoride powders, which tests only an order. Over 14 cases, the path's highest point over the free reagent in r²SCAN+rVV10 put 16 of 22 like pairs (73%) in the measured order, where the mark was 75% and chance gives 50%. No other reagent or sort of surface was tested. Si(CH₃)₄, which doesn't react, lay above SiCl₄ on 5 of the 5 fluorides that have both values, where the mark was 5 of 6. No single step's measured barrier was found.", "A search with twice the effort and another seed led DFT to a highest saddle or a product over 0.1 eV lower in 8 of 28 repeated cases (by up to 1.19 eV), and to another sort of outcome in 3. On bare oxides alone, it found a lower one in 4 of 7. A finer k-mesh changed 14 cases' energies by 0.003 eV on average (0.4% of their mean size), and by at most 0.01.", "Molecules and crystals passed our check of the changes between like cases, against measured or tabulated enthalpies, which include the vibrations that these energies lack. r²SCAN+rVV10's mean errors, with their shares of the enthalpies' mean size, were 0.17 eV (5%) for 19 sublimations of halides, 0.10 eV (9%) for 13 gaseous dimers and adducts, 0.31 eV (33%) for 9 gas reactions that each exchange two to four F for Cl (half of it from InF₃ alone) and 0.33 eV (35%) for 4 reactions that form gaseous acetylacetonates. In the first two groups its values mostly lie above the enthalpies. On r²SCAN+rVV10's structures the four shares were 4, 8, 50 and 52% in HSE06-D3(BJ); 11, 10, 39 and 46% in rev-vdW-DF2; 43, 42, 41 and 53% in RPBE; 4, 5, 35 and 24% in ωB97M-V.", "Energies are electronic ones, extrapolated to no smearing, with no zero-point, thermal or entropy terms and no spin–orbit coupling. They hold for this slab and coverage, and the slab's size wasn't varied for this case."], "doubts": ["An amorphous surface has many unlike sites, and this is one site of one small model.", "Some of these results are doubtful; see the notes after them."], "reacting_bonds": {"site_and_mechanism": "Zn goes to a terminal F of the same Al atom", "bonds_to_form": ["C114–Al1", "Zn109–F51"], "bonds_to_break": ["Zn109–C114"], "bonds_free_to_break_or_stay": ["F51–Al1"]}, "outcome": "Two saddles were found on the path. This path's largest rise is from the adsorbed complex to the products apart. Off this path, a larger rise is the leaving molecule's desorption (with any later settling of the surface), after the exchange, from the most strongly bound state that was found.", "values": [{"quantity": "barrier", "definition": "The energy of saddle 1 less that of the adsorbed complex. It's the path's largest rise from a minimum to a later saddle. The path itself starts 0.98 eV above the latter, and no barrier between those two was calculated.", "eV": {"r²SCAN+rVV10": 1.34, "HSE06-D3(BJ)": 1.36, "rev-vdW-DF2": 1.43, "RPBE": 1.71, "ωB97M-V": 1.33}, "agreement": "The slab's 4 methods with dispersion span 0.10 eV, or 7% of r²SCAN+rVV10's value.", "zero_point_term_to_add_eV": {"r²SCAN+rVV10": 0.0}}, {"quantity": "saddle's energy from the gas", "definition": "The energy of saddle 1 less that of the reactants apart. It's negative where the saddle lies below the gas's level.", "eV": {"r²SCAN+rVV10": 0.38, "HSE06-D3(BJ)": 0.42, "rev-vdW-DF2": 0.73, "RPBE": 1.72, "ωB97M-V": 0.43}, "agreement": "The slab's 4 methods with dispersion agree on the sign, and span 0.35 eV, or 92% of r²SCAN+rVV10's value. RPBE, without dispersion, has the same sign as r²SCAN+rVV10.", "zero_point_term_to_add_eV": {"r²SCAN+rVV10": 0.07}}, {"quantity": "reverse barrier", "definition": "The energy of saddle 1 less that of the path's end. It's the largest such rise on the way back from the path's end.", "eV": {"r²SCAN+rVV10": 0.98, "HSE06-D3(BJ)": 1.04, "rev-vdW-DF2": 0.82, "RPBE": 0.77, "ωB97M-V": 0.99}, "agreement": "The slab's 4 methods with dispersion span 0.22 eV, or 22% of r²SCAN+rVV10's value.", "zero_point_term_to_add_eV": {"r²SCAN+rVV10": -0.02}}, {"quantity": "largest rise", "definition": "Each method's own largest rise from one state to a later one, between the reactants and the products, among the path's states that it calculated. In r²SCAN+rVV10 it's from the adsorbed complex to the products apart.", "eV": {"r²SCAN+rVV10": 2.14, "HSE06-D3(BJ)": 2.01, "rev-vdW-DF2": 1.85, "RPBE": 1.72, "ωB97M-V": 2.04}, "agreement": "The slab's 4 methods with dispersion span 0.29 eV, or 14% of r²SCAN+rVV10's value.", "zero_point_term_to_add_eV": {"r²SCAN+rVV10": -0.02}}, {"quantity": "adsorption energy", "definition": "The energy of the adsorbed complex less that of the reactants apart. It's negative where the gas binds, before it reacts. The whole face wasn't searched.", "eV": {"r²SCAN+rVV10": -0.96, "HSE06-D3(BJ)": -0.95, "rev-vdW-DF2": -0.7, "RPBE": 0.02, "ωB97M-V": -0.9}, "agreement": "The slab's 4 methods with dispersion agree on the sign, and span 0.26 eV, or 27% of r²SCAN+rVV10's value.", "zero_point_term_to_add_eV": {"r²SCAN+rVV10": 0.06}}, {"quantity": "reaction energy", "definition": "The energy of the products apart less that of the reactants apart. It's negative where the step releases energy. The surface after was relaxed from this path's end, and may not be in its lowest form.", "eV": {"r²SCAN+rVV10": 1.18, "HSE06-D3(BJ)": 1.06, "rev-vdW-DF2": 1.16, "RPBE": 1.39, "ωB97M-V": 1.14}, "agreement": "The slab's 4 methods with dispersion agree on the sign, and span 0.12 eV, or 10% of r²SCAN+rVV10's value. RPBE, without dispersion, has the same sign as r²SCAN+rVV10.", "zero_point_term_to_add_eV": {"r²SCAN+rVV10": 0.04}}, {"quantity": "reaction energy before anything leaves", "definition": "The energy of the path's end less that of the reactants apart.", "eV": {"r²SCAN+rVV10": -0.6, "HSE06-D3(BJ)": -0.62, "rev-vdW-DF2": -0.09, "RPBE": 0.95, "ωB97M-V": -0.56}, "agreement": "The slab's 4 methods with dispersion agree on the sign, and span 0.53 eV, or 88% of r²SCAN+rVV10's value. RPBE, without dispersion, has the opposite sign to r²SCAN+rVV10.", "zero_point_term_to_add_eV": {"r²SCAN+rVV10": 0.08}}, {"quantity": "desorption energy of what leaves", "definition": "The energy of the products apart less that of the path's end. It includes the surface's relaxation afterwards, and no barrier to it was searched for.", "eV": {"r²SCAN+rVV10": 1.78, "HSE06-D3(BJ)": 1.68, "rev-vdW-DF2": 1.25, "RPBE": 0.43, "ωB97M-V": 1.71}, "agreement": "The slab's 4 methods with dispersion agree on the sign, and span 0.53 eV, or 30% of r²SCAN+rVV10's value. RPBE, without dispersion, has the same sign as r²SCAN+rVV10.", "zero_point_term_to_add_eV": {"r²SCAN+rVV10": -0.05}}, {"quantity": "reaction energy once the surface has settled", "definition": "The same equation's energy, with the surface after in the lowest form that was found for the ligand on that atom. It was relaxed by DFT, at a cutoff of 570 eV throughout, and no path to it was calculated. This record's doubts don't cover that form. It counts from the lower form of the starting surface, and not from the path's own. Any moves count from a rebuilt surface, 0.21 eV below the prepared one in r²SCAN+rVV10, in which the Al atom has 4 F and 2 O as neighbours. An O and an F have also traded sites about 5 Å from that atom, which gives 0.05 eV of that gain.", "eV": {"r²SCAN+rVV10": 0.96, "rev-vdW-DF2": 0.87, "RPBE": 1.01, "HSE06-D3(BJ)": 0.88, "ωB97M-V": 0.91}, "agreement": "The slab's 4 methods with dispersion agree on the sign, and span 0.09 eV, or 9% of r²SCAN+rVV10's value. RPBE, without dispersion, has the same sign as r²SCAN+rVV10."}, {"quantity": "energy of the deepest bound state that was found", "definition": "From the reactants apart. DFT relaxed it from a given start. The way into it wasn't calculated. In it the exchange is done, and the molecule that is to leave is still adsorbed. It has the bonds Al3–C114 1.97, Al35–F38 1.70, F38–Zn109 2.21, O104–Zn109 1.92 and Zn109–C110 1.90 Å.", "eV": {"r²SCAN+rVV10": -1.28, "HSE06-D3(BJ)": -1.27, "rev-vdW-DF2": -1.13, "RPBE": -0.53, "ωB97M-V": -1.28}, "agreement": "The slab's 4 methods with dispersion agree on the sign, and span 0.15 eV, or 12% of r²SCAN+rVV10's value. RPBE, without dispersion, has the same sign as r²SCAN+rVV10."}, {"quantity": "rise from that state", "definition": "The energy of the leaving gas and the surface after the step, less that state's. It is the leaving molecule's desorption (with any later settling of the surface), after the exchange, from the most strongly bound state that was found. It matters only if the molecule reaches that state. The other values count from the path's own states.", "eV": {"r²SCAN+rVV10": 2.46, "HSE06-D3(BJ)": 2.33, "rev-vdW-DF2": 2.29, "RPBE": 1.91, "ωB97M-V": 2.43}, "agreement": "The slab's 4 methods with dispersion span 0.17 eV, or 7% of r²SCAN+rVV10's value."}], "notes": ["The potential also found a route to the products apart with no saddle, whose top it puts at +1.1 eV, so the gas may be able to leave without crossing this one.", "The bond Zn109–F51 is already made at the path's start, so the reagent is chemically bound there, and any barrier to that bond's forming is unknown."], "states": {"about": "All of these are r²SCAN+rVV10's, unless a key names another method. An atom's number is its place in the cell, and a bonded neighbour is any atom within about 1.3 times the sum of the covalent radii, which at a saddle can be a mere contact. Energies count from the surface before the step, with any arriving gas far away. An imaginary wavenumber is from DFT's curvature along a direction that the optimiser's model gave, so its size is a lower limit. Stiff vibrations are the harmonic ones above 1300 cm⁻¹, of the atoms around the reacting bonds alone. A slab's gap and edges are those of the whole thin slab at its k-points, surface states and underside included, so they aren't the material's own. Where a molecule has no bound empty level, its LUMO is a state of its box. The dipole is the whole cell's, and is positive where its positive end is on top.", "in_order": [{"state": "the surface before the step", "is": "a minimum", "lengths_Å": {"F51–Al1": 1.69}, "bonded_neighbours_Å": {"Al1": "F51 1.69, F59 1.93, F38 1.98, F57 2.08, O92 1.82, O83 1.91", "F51": "Al1 1.69"}, "bader_charges_e": {"Al1": 2.63, "F51": -0.89}, "gap_eV": {"r²SCAN+rVV10": 4.65, "HSE06-D3(BJ)": 5.74}, "band_edges_from_the_vacuum_eV": {"r²SCAN+rVV10": {"highest_filled": -7.95, "lowest_empty": -3.31}, "HSE06-D3(BJ)": {"highest_filled": -8.81, "lowest_empty": -3.07}}, "dipole_e_Å": -0.02}, {"state": "the arriving gas", "is": "a molecule of ZnC₂H₆", "lengths_Å": {"Zn109–C114": 1.91}, "bonded_neighbours_Å": {"Zn109": "C114 1.91, C110 1.91", "C114": "H116 1.09, H115 1.09, H117 1.09, Zn109 1.91"}, "bader_charges_e": {"Zn109": 0.8, "C114": -0.37}, "homo_lumo_gap_eV": {"r²SCAN+rVV10": 5.91, "HSE06-D3(BJ)": 6.18}}, {"state": "the adsorbed complex", "is": "a minimum off the path, the lowest that was found with the gas whole, which may lie at another site", "energy_eV": -0.96, "lengths_Å": {"Zn109–C114": 1.91, "C110–Al17": 2.35, "Zn109–F63": 2.42}, "bonded_neighbours_Å": {"Al17": "O104 1.81, O81 1.84, O86 1.87, O91 1.88, C110 2.35", "F63": "Al26 1.68", "Zn109": "C114 1.91, C110 1.99", "C110": "H112 1.08, H111 1.09, H113 1.09, Zn109 1.99, Al17 2.35", "C114": "H116 1.09, H115 1.09, H117 1.09, Zn109 1.91"}, "bader_charges_e": {"Al17": 2.57, "F63": -0.89, "Zn109": 0.94, "C110": -0.55, "C114": -0.34, "sum over the atoms from the gas": 0.06}, "gap_eV": {"r²SCAN+rVV10": 3.92, "HSE06-D3(BJ)": 4.69}, "dipole_e_Å": 0.3, "other_bonds_since_the_reactants": "Al17–C110 formed"}, {"state": "the path's start", "is": "a minimum", "energy_eV": 0.02, "lengths_Å": {"C114–Al1": 2.09, "Zn109–F51": 2.13, "Zn109–C114": 2.14, "F51–Al1": 1.9}, "other_bonds_since_the_reactants": "Al30–F51 and F56–Zn109 formed, and Al1–F57 parted"}, {"state": "saddle 1", "is": "a saddle", "energy_eV": 0.38, "lengths_Å": {"C114–Al1": 1.98, "Zn109–F51": 2.05, "Zn109–C114": 2.4, "F51–Al1": 2.81}, "angles_deg": {"Zn109–C114–Al1": 119, "F51–Al1–C114": 65, "C114–Zn109–F51": 73, "Al1–F51–Zn109": 101}, "imaginary_wavenumber_per_cm": 140, "bonded_neighbours_Å": {"Al1": "O92 1.80, O83 1.86, F38 1.93, F59 2.06, C114 1.98", "F51": "Al30 2.04, Al29 2.27, Zn109 2.05", "Zn109": "C110 1.91, C114 2.40, F51 2.05, F56 2.06", "C114": "H117 1.09, H115 1.10, H116 1.10, Al1 1.98, Zn109 2.40"}, "bader_charges_e": {"Al1": 2.54, "F51": -0.88, "Zn109": 1.05, "C114": -0.65}, "gap_eV": {"r²SCAN+rVV10": 4.66, "HSE06-D3(BJ)": 5.5}, "dipole_e_Å": 0.43, "other_bonds_since_the_reactants": "Al29–F51, Al30–F51 and F56–Zn109 formed, and Al1–F57 parted"}, {"state": "intermediate 1", "is": "a minimum", "energy_eV": -0.63, "lengths_Å": {"C114–Al1": 1.95, "Zn109–F51": 1.99, "Zn109–C114": 2.36, "F51–Al1": 4.51}, "other_bonds_since_the_reactants": "Al29–F51 and F56–Zn109 formed"}, {"state": "saddle 2", "is": "a saddle", "energy_eV": -0.6, "lengths_Å": {"C114–Al1": 1.93, "Zn109–F51": 1.94, "Zn109–C114": 2.44, "F51–Al1": 4.67}, "angles_deg": {"Zn109–C114–Al1": 173, "F51–Al1–C114": 21, "C114–Zn109–F51": 84, "Al1–F51–Zn109": 69}, "imaginary_wavenumber_per_cm": 38, "bonded_neighbours_Å": {"Al1": "O92 1.78, O83 1.89, F59 1.86, F57 2.09, C114 1.93", "F51": "Al29 1.78, Zn109 1.94", "Zn109": "C110 1.91, C114 2.44, F51 1.94, F56 2.12", "C114": "H116 1.09, H117 1.09, H115 1.09, Al1 1.93, Zn109 2.44"}, "bader_charges_e": {"Al1": 2.54, "F51": -0.86, "Zn109": 1.09, "C114": -0.74}, "gap_eV": {"r²SCAN+rVV10": 4.61, "HSE06-D3(BJ)": 5.45}, "dipole_e_Å": 0.46, "other_bonds_since_the_reactants": "Al29–F51 and F56–Zn109 formed, and Al1–F38 parted"}, {"state": "the path's end", "is": "a minimum", "energy_eV": -0.6, "lengths_Å": {"C114–Al1": 1.92, "Zn109–F51": 1.92, "Zn109–C114": 2.5, "F51–Al1": 4.72}, "bonded_neighbours_Å": {"Al1": "O92 1.78, O83 1.88, F59 1.84, F57 2.08, C114 1.92", "F51": "Al29 1.79, Zn109 1.92", "Zn109": "C110 1.91, F51 1.92, F56 2.13", "C114": "H116 1.08, H117 1.09, H115 1.09, Al1 1.92"}, "bader_charges_e": {"Al1": 2.54, "F51": -0.85, "Zn109": 1.09, "C114": -0.74}, "gap_eV": {"r²SCAN+rVV10": 4.68, "HSE06-D3(BJ)": 5.52}, "dipole_e_Å": 0.47, "other_bonds_since_the_reactants": "Al29–F51 and F56–Zn109 formed, and Al1–F38 parted"}, {"state": "the surface after the step", "is": "a minimum", "lengths_Å": {"C114–Al1": 1.93}, "stiff_vibrations_per_cm": [1432, 1464, 3037, 3127, 3153], "bonded_neighbours_Å": {"Al1": "O92 1.81, O83 1.91, F59 1.85, F57 2.07, C114 1.93", "C114": "H115 1.09, H117 1.09, H116 1.09, Al1 1.93"}, "bader_charges_e": {"Al1": 2.53, "C114": -0.74}, "gap_eV": {"r²SCAN+rVV10": 4.74, "HSE06-D3(BJ)": 5.83}, "band_edges_from_the_vacuum_eV": {"r²SCAN+rVV10": {"highest_filled": -7.94, "lowest_empty": -3.2}, "HSE06-D3(BJ)": {"highest_filled": -8.8, "lowest_empty": -2.96}}, "dipole_e_Å": 0.01, "other_bonds_since_the_reactants": "Al1–F38 parted"}, {"state": "the leaving gas", "is": "a molecule of ZnCH₃F", "lengths_Å": {"Zn109–F51": 1.73}, "stiff_vibrations_per_cm": [1452, 1453, 3039, 3124, 3126], "bonded_neighbours_Å": {"F51": "Zn109 1.73", "Zn109": "F51 1.73, C110 1.89"}, "bader_charges_e": {"F51": -0.72, "Zn109": 1.01}, "homo_lumo_gap_eV": {"r²SCAN+rVV10": 6.9, "HSE06-D3(BJ)": 7.4}}]}, "structures": {"about": "Positions in Å of the reacting groups and the atoms that hold them, with the vacuum along +z. The minima and saddles are r²SCAN+rVV10's. The slab is periodic in its plane, so two bonded atoms may be printed a cell apart.", "the path's start": "Al1 8.32 4.28 13.32; Al29 10.65 0.26 12.84; Al30 7.55 0.62 14.09; F38 10.27 4.53 13.19; F51 8.62 2.42 13.58; F56 7.78 1.30 15.64; F57 9.61 6.83 14.61; F59 6.36 4.65 13.85; O83 7.48 3.71 11.72; O92 8.28 5.93 12.45; Zn109 9.44 2.63 15.54; C110 11.10 1.95 16.24; H111 11.11 2.13 17.31; H112 11.22 0.88 16.08; H113 11.95 2.47 15.79; C114 8.44 4.51 15.40; H115 7.82 3.84 16.04; H116 9.37 4.78 15.91; H117 7.87 5.43 15.54", "saddle 1": "Al1 8.32 4.41 13.30; Al29 10.53 0.33 12.91; Al30 7.62 0.56 14.12; F38 10.23 4.57 13.12; F51 9.21 1.84 13.99; F56 7.73 1.03 15.78; F57 9.30 6.58 14.73; F59 6.37 4.76 13.88; O83 7.52 3.68 11.77; O92 8.22 5.97 12.39; Zn109 9.51 2.06 16.01; C110 10.99 1.64 17.14; H111 10.66 1.53 18.17; H112 11.47 0.71 16.82; H113 11.74 2.44 17.09; C114 8.44 4.06 15.24; H115 7.81 3.22 15.56; H116 9.51 4.00 15.52; H117 8.08 4.91 15.82", "the path's end": "Al1 8.11 4.45 13.35; Al29 10.57 0.27 13.05; Al30 7.35 0.29 14.09; F38 10.66 5.40 13.60; F51 10.50 0.65 14.80; F56 7.78 0.91 15.61; F57 8.46 5.95 14.76; F59 6.41 4.69 13.99; O83 7.39 3.68 11.79; O92 8.27 5.89 12.31; Zn109 9.69 1.58 16.27; C110 9.98 2.07 18.09; H111 9.08 1.88 18.68; H112 10.80 1.49 18.52; H113 10.23 3.13 18.16; C114 9.02 3.18 14.46; H115 8.39 3.13 15.35; H116 9.09 2.22 13.95; H117 10.01 3.56 14.70", "the deeper bound state": "Al1 8.33 4.30 13.13; Al3 8.20 7.31 13.71; Al35 6.24 9.14 14.60; F38 6.30 9.01 16.29; F51 8.57 2.86 13.98; F57 10.25 4.67 13.24; F59 6.64 4.75 13.96; O83 7.48 3.68 11.65; O92 8.27 5.92 12.36; O104 8.14 9.13 14.47; Zn109 8.47 9.44 16.34; C110 9.36 9.87 17.96; H111 9.01 9.21 18.75; H112 9.11 10.90 18.23; H113 10.44 9.78 17.85; C114 9.04 6.40 15.25; H115 8.55 6.76 16.16; H116 10.10 6.66 15.35; H117 9.01 5.31 15.36"}, "notes_on_the_results": {"doubts": ["The path's start lies 0.98 eV above the adsorbed complex. No path up to it was converged, so a higher saddle may lie there.", "DFT also followed a path whose top lies 0.37 eV lower. It was passed over for a side reaction or for its product, so there may be an easier way.", "DFT also converged a saddle 0.33 eV lower, on a proposed path that it didn't follow. That may belong to only a part of the step or lead to a poorer product, or the barrier may be that much lower.", "In the adsorbed complex, from which the barrier counts, the gas is bonded to Al17 and not to the reacting site. It binds there by 0.96 eV in r²SCAN+rVV10, so much of that value may be its release, and not the reaction's own barrier.", "This path leaves the surface 0.43 eV above its lowest form, so its reaction energy, and any rise to its products, overstate what the exchange has to cost from this start."]}, "run_times": ["search for a molecule's low forms with the learned potential OrbMol-v2, 2 runs (6 to 9 atoms): 13 to 14 s each on 8 vCPUs (AMD EPYC, Intel Xeon).", "search for the step's paths with the learned potential PET-MAD and D3(BJ) (117 atoms): 6,892 s on 16 vCPUs (AMD EPYC).", "r²SCAN+rVV10 relaxation, with the learned potential PET-MAD choosing the steps, 24 runs (108 to 117 atoms): 36 to 246 s each on 16 vCPUs (AMD EPYC, AMD EPYC 9755, Intel Xeon, Intel Xeon 6975P-C).", "r²SCAN+rVV10 single point, with a search for lower electronic states, 29 runs (108 to 117 atoms): 53 to 314 s each on 16 vCPUs (AMD EPYC, AMD EPYC 9755, Intel Xeon, Intel Xeon 6975P-C, Intel Xeon Platinum 8488C).", "r²SCAN+rVV10 relaxation of a molecule in the DFT code, with the learned potential PET-MAD choosing the steps, 3 runs (6 to 9 atoms): 19 to 36 s each on 8 vCPUs (AMD EPYC).", "r²SCAN+rVV10 single point of a molecule in the DFT code, with a search for lower electronic states, 5 runs (6 to 9 atoms): 26 to 43 s each on 8 vCPUs (AMD EPYC).", "r²SCAN+rVV10 search for saddles and their ends in the DFT code, with the learned potential PET-MAD choosing the steps (117 atoms): 14,287 s on 16 vCPUs (Intel Xeon).", "rev-vdW-DF2 single point of a molecule in the DFT code, with a search for lower electronic states, 4 runs (6 to 9 atoms): 17 to 29 s each on 8 vCPUs (AMD EPYC, Intel Xeon).", "RPBE single point of a molecule in the DFT code, with a search for lower electronic states, 4 runs (6 to 9 atoms): 10 to 16 s each on 8 vCPUs (AMD EPYC, Intel Xeon).", "HSE06-D3(BJ) single point of a molecule in the DFT code, with a search for lower electronic states, 4 runs (6 to 9 atoms): 28 to 40 s each on 8 vCPUs (AMD EPYC, Intel Xeon).", "ωB97M-V single point of a molecule in the DFT code, with a search for lower electronic states, 2 runs (6 to 9 atoms): 78 to 161 s each on 8 vCPUs (Intel Xeon).", "rev-vdW-DF2 single point, with a search for lower electronic states, 6 runs (108 to 117 atoms): 51 to 126 s each on 16 vCPUs (AMD EPYC, AMD EPYC 9755, Intel Xeon 6975P-C).", "RPBE single point, with a search for lower electronic states, 6 runs (108 to 117 atoms): 22 to 116 s each on 16 vCPUs (AMD EPYC, AMD EPYC 9755, Intel Xeon 6975P-C).", "HSE06-D3(BJ) single point, with a search for lower electronic states (108 atoms): 13 s on one H200.", "ωB97M-V single point, with a search for lower electronic states (108 atoms): 27 s on one H200.", "rev-vdW-DF2 single points on 5 structures in the DFT code, with a search for lower electronic states (117 atoms): 617 s on 16 vCPUs (Intel Xeon).", "RPBE single points on 5 structures in the DFT code, with a search for lower electronic states (117 atoms): 234 s on 16 vCPUs (Intel Xeon 6975P-C).", "HSE06-D3(BJ) single points on 5 structures in the DFT code, with a search for lower electronic states (117 atoms): 73 s on one H100.", "ωB97M-V single points on 5 structures in the DFT code, with a search for lower electronic states (117 atoms): 161 s on one H100.", "r²SCAN+rVV10 force constants by finite differences in the DFT code, 7 runs (108 to 117 atoms): 421 to 1,492 s each on 16 vCPUs (AMD EPYC, Intel Xeon, Intel Xeon 6975P-C).", "r²SCAN+rVV10 force constants by finite differences in the DFT code, 2 runs (6 to 9 atoms): 171 to 254 s each on 8 vCPUs (Intel Xeon).", "search for bound states with the learned potential PET-MAD and D3(BJ), 2 runs (117 atoms): 389 to 438 s each on 16 vCPUs (AMD EPYC).", "HSE06-D3(BJ) single point, with a search for lower electronic states, 5 runs (108 to 117 atoms): 13 to 19 s each on one H100.", "ωB97M-V single point, with a search for lower electronic states, 5 runs (108 to 117 atoms): 31 to 37 s each on one H100.", "search for low forms with the learned potential PET-MAD and D3(BJ), 5 runs (104 to 111 atoms): 877 to 4,035 s each on 16 vCPUs (AMD EPYC, Intel Xeon).", "search for low forms with the learned potential PET-MAD and D3(BJ) (108 atoms): 3,454 s on 32 vCPUs (AMD EPYC).", "r²SCAN+rVV10 relaxation of a molecule in the DFT code, with the learned potential OrbMol-v2 choosing the steps, 2 runs (6 to 9 atoms): 19 to 20 s each on 16 vCPUs (AMD EPYC).", "a run of the DFT code that needed more memory, 2 runs (6 to 9 atoms): 49 to 50 s each on 8 vCPUs (AMD EPYC).", "ωB97M-V single point of a molecule in the DFT code, with a search for lower electronic states, 2 runs (6 to 9 atoms): 17 to 18 s each on one H200."]}